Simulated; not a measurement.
{"material": "Pmmn Ag₃Sn(100) on Pm-3m ScAl₃(111)", "family": "joints between two conductors", "design": {"substrate": "ScAl3", "film": "Ag3Sn", "fit": 1}, "method": "One abrupt interface between two stoichiometric slabs in vacuum, at 0 K, with the film strained to the substrate. Each crystal was relaxed beforehand in r²SCAN+rVV10 in VASP. The learned potential PET-MAD ranked its faces and endings, and with D3 chose the arrangement, and but for a ferromagnet set the film's thinning and inner displacements and each slab's far face, which DFT holds as they are. r²SCAN+rVV10 in our DFT code (PAW, 480 eV, dipole correction) relaxed up to 6 Å on each side of the interface, and the same atoms of each slab alone, for up to three pairs of endings. The values are those of the pair with the highest work of separation less what its two cuts cost in the potential.", "check_against_measurements": {"summary": "The works were compared with published values for 30 pairs. The 6 pairs of solid elements, whose values rest on estimated surface energies, were 0.27 J/m² off (root mean square), but the 24 of a metal on a carbide, nitride or boride, mostly measured as liquid drops and then raised by 28% (the median by which the solid metals' calculated surface energies exceed their liquids' measured surface tensions), were 1.3 J/m² too high on average, and their differences hardly beat predicting none (1.15 against 1.26 J/m²). The work functions of 41 faces, nearly all of elements, were 0.31 eV off, and 0.11 eV too low on average. Works between other compounds, and the distance, are unchecked. About a fifth of the library was added after this comparison: most of its magnets, ordered alloys and semimetals, every crystal of over 24 atoms, and those with Pr, Nd or a noble gas.", "properties": {"work of separation": {"bar": "missed, with an error in a change of 1.18 J/m², against a bar of 0.45 and 1.44 for predicting no change", "least_change_taken_as_resolved": "1.45 J/m²"}, "contact potential": {"bar": "missed, with an error in a change of 0.41 eV, against a bar of 0.30 and 0.82 for predicting no change", "least_change_taken_as_resolved": "0.45 eV"}}}, "warnings": ["Nothing tests whether the two crystals would react, or whether this interface could be grown. Other faces, endings or oxygen contents can give very different values."], "substrate": {"formula": "ScAl3", "space_group": "Pm-3m", "lattice_lengths_A": [4.079, 4.079, 4.079], "face": "(111)", "cells_in_the_ending": 1, "outer_planes_before_relaxing": "ScAl₃, ScAl₃ at 2.4 Å", "bare_work_function_eV": 4.38}, "film": {"formula": "Ag3Sn", "space_group": "Pmmn", "lattice_lengths_A": [4.764, 6.022, 5.165], "face": "(100)", "cells_in_the_ending": 1, "outer_planes_before_relaxing": "Ag₃Sn, Ag₃Sn at 2.4 Å", "bare_work_function_eV": 4.51}, "fit": "2 cells of Ag₃Sn(100) on 2 of ScAl₃(111), with [010] along [10-1], in 57.6 Å² and 80 atoms; the film is strained by −3.3% and −4.2% in the plane and +5.0% along its normal", "values": {"work_of_separation_J_per_m2": 2.04, "shortest_distance_across_A": 2.73, "contact_potential_eV": 0.13}, "standard_errors": {}, "definitions": {"work_of_separation_J_per_m2": "The energy to part the interface into two relaxed slabs, with the film still strained.", "shortest_distance_across_A": "The shortest distance between an atom of the substrate and one of the film.", "contact_potential_eV": "The film's work function less the substrate's, on the bare faces that join."}, "search": ["the learned potential PET-MAD, with D3's dispersion, relaxed 32 placings, and has a work of separation of 2.21 J/m² for this one", "ScAl₃ ends, before relaxing and in one cell of its face, in ScAl₃, ScAl₃ at 2.4 Å", "Ag₃Sn ends, before relaxing and in one cell of its face, in Ag₃Sn, Ag₃Sn at 2.4 Å"], "other_endings": [], "bonding": "shortest distance across 2.73 Å (Ag–Al, the film's atom first); contacts within 1.17 times their covalent radii and 0.7 Å of both atoms' shortest: Ag–Al 24.3 per nm² at 2.73–2.92 Å, Ag–Sc 6.9 per nm² at 2.98–3.02 Å, Sn–Al 3.5 per nm² at 3.00 Å, Sn–Sc 3.5 per nm² at 3.01 Å", "structure": {"cell_A": [[5.769, 0.0, 0.0], [0.0, 9.993, 0.0], [0.0, 0.0, 35.84]], "symbols": "Sc Al Al Al Sc Al Al Al Sc Al Al Al Sc Al Al Al Sc Al Al Al Sc Al Al Al Sc Al Al Al Sc Al Al Al Sc Al Al Al Sc Al Al Al Ag Ag Ag Sn Ag Ag Ag Sn Ag Ag Ag Sn Ag Ag Ag Sn Ag Ag Ag Sn Ag Ag Ag Sn Ag Ag Ag Sn Ag Ag Ag Sn Ag Ag Ag Sn Ag Ag Ag Sn", "substrate_atoms": 40, "positions_from_the_learned_potential_A": [[5.76, 3.33, 6.97], [4.31, 0.85, 6.89], [2.88, 3.31, 6.89], [1.46, 0.85, 6.88], [5.77, 0.0, 9.35], [1.45, 2.49, 9.29], [2.88, 0.01, 9.28], [4.31, 2.49, 9.29], [2.88, 1.67, 11.67], [4.33, 4.16, 11.67], [5.77, 1.67, 11.67], [1.44, 4.16, 11.67], [5.76, 3.33, 14.01], [4.32, 0.83, 14.01], [2.88, 3.32, 14.02], [1.43, 0.83, 14.02], [5.74, 9.98, 16.29], [1.41, 2.5, 16.45], [2.85, 0.02, 16.39], [4.31, 2.46, 16.39], [2.88, 8.33, 6.97], [1.42, 5.84, 6.89], [5.77, 8.3, 6.89], [4.34, 5.84, 6.88], [2.88, 5.0, 9.35], [4.34, 7.49, 9.29], [5.77, 5.01, 9.28], [1.43, 7.49, 9.29], [0.0, 6.66, 11.67], [1.44, 9.16, 11.67], [2.88, 6.66, 11.67], [4.33, 9.16, 11.67], [2.89, 8.33, 14.01], [1.45, 5.83, 14.02], [0.01, 8.32, 14.02], [4.33, 5.83, 14.01], [2.91, 4.98, 16.3], [4.35, 7.46, 16.39], [0.04, 5.02, 16.39], [1.48, 7.49, 16.45], [1.44, 9.28, 28.76], [2.89, 1.77, 28.71], [5.76, 1.77, 28.71], [4.32, 9.28, 28.96], [4.33, 2.59, 26.27], [2.91, 0.08, 26.28], [5.74, 0.08, 26.28], [1.44, 2.57, 26.23], [1.44, 9.27, 23.76], [2.88, 1.75, 23.76], [0.0, 1.74, 23.76], [4.33, 9.26, 23.75], [4.31, 2.55, 21.25], [2.89, 0.1, 21.24], [0.01, 0.09, 21.3], [1.44, 2.57, 21.27], [1.48, 9.23, 18.76], [2.82, 1.72, 18.64], [5.75, 1.72, 18.76], [4.35, 9.22, 18.88], [1.44, 4.28, 28.76], [2.89, 6.77, 28.71], [5.76, 6.77, 28.71], [4.32, 4.28, 28.96], [4.33, 7.59, 26.27], [2.91, 5.08, 26.28], [5.74, 5.08, 26.28], [1.44, 7.56, 26.23], [1.44, 4.27, 23.76], [2.88, 6.74, 23.76], [0.0, 6.74, 23.76], [4.33, 4.26, 23.75], [4.33, 7.54, 21.26], [2.86, 5.09, 21.3], [5.75, 5.09, 21.24], [1.44, 7.56, 21.26], [1.4, 4.23, 18.76], [2.9, 6.72, 18.77], [0.06, 6.72, 18.64], [4.3, 4.22, 18.88]], "relaxed_positions_A": [[5.76, 3.33, 6.97], [4.31, 0.85, 6.89], [2.88, 3.31, 6.89], [1.46, 0.85, 6.88], [5.77, 0.0, 9.35], [1.45, 2.49, 9.29], [2.88, 0.01, 9.28], [4.31, 2.49, 9.29], [2.88, 1.67, 11.67], [4.33, 4.16, 11.67], [5.77, 1.67, 11.67], [1.44, 4.16, 11.67], [5.77, 3.34, 14.05], [4.33, 0.83, 14.02], [2.88, 3.33, 14.02], [1.44, 0.84, 14.03], [5.75, 9.98, 16.33], [1.41, 2.52, 16.47], [2.85, 0.02, 16.41], [4.31, 2.48, 16.39], [2.88, 8.33, 6.97], [1.42, 5.84, 6.89], [5.77, 8.3, 6.89], [4.34, 5.84, 6.88], [2.88, 5.0, 9.35], [4.34, 7.49, 9.29], [5.77, 5.01, 9.28], [1.43, 7.49, 9.29], [0.0, 6.66, 11.67], [1.44, 9.16, 11.67], [2.88, 6.66, 11.67], [4.33, 9.16, 11.67], [2.88, 8.33, 14.05], [1.45, 5.83, 14.03], [0.0, 8.33, 14.02], [4.33, 5.83, 14.02], [2.91, 4.99, 16.33], [4.34, 7.47, 16.39], [0.03, 5.01, 16.41], [1.48, 7.51, 16.47], [1.44, 9.28, 28.83], [2.89, 1.77, 28.78], [5.76, 1.77, 28.77], [4.32, 9.28, 29.02], [4.32, 2.59, 26.33], [2.91, 0.08, 26.35], [5.74, 0.08, 26.34], [1.44, 2.56, 26.3], [1.44, 9.27, 23.82], [2.88, 1.75, 23.82], [0.0, 1.74, 23.82], [4.33, 9.25, 23.82], [4.32, 2.54, 21.3], [2.9, 0.08, 21.29], [0.01, 0.07, 21.33], [1.45, 2.55, 21.34], [1.47, 9.23, 18.79], [2.83, 1.72, 18.66], [5.75, 1.72, 18.82], [4.35, 9.22, 18.89], [1.44, 4.28, 28.83], [2.89, 6.77, 28.78], [5.76, 6.76, 28.77], [4.32, 4.28, 29.02], [4.32, 7.59, 26.33], [2.91, 5.07, 26.35], [5.74, 5.07, 26.34], [1.44, 7.56, 26.3], [1.44, 4.27, 23.82], [2.88, 6.74, 23.82], [0.0, 6.74, 23.82], [4.33, 4.26, 23.82], [4.33, 7.54, 21.31], [2.87, 5.07, 21.33], [5.75, 5.08, 21.29], [1.43, 7.54, 21.34], [1.41, 4.23, 18.79], [2.9, 6.71, 18.82], [0.05, 6.72, 18.65], [4.3, 4.22, 18.89]], "largest_force_eV_per_A": 0.013}, "run_times": ["structure search with the learned potential PET-MAD and D3 (80 atoms): 110 s on 16 vCPUs (AMD EPYC).", "r²SCAN+rVV10 relaxation of a slab in our DFT code, 3 runs (40 to 80 atoms): 17 to 238 s each on 16 vCPUs (AMD EPYC, Intel Xeon).", "r²SCAN+rVV10 single point of a slab in our DFT code, 3 runs (40 to 80 atoms): 35 to 170 s each on 16 vCPUs (AMD EPYC, Intel Xeon)."]}